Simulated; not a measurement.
{"formula": "W2SeS3", "space_group": "Pm", "property": "point defect", "of": {"defect": "S on Se's site"}, "method": {"name": "DD-RSH-CAM supercell at one k-point, with the atoms held where r²SCAN+rVV10 left them after a search in PBEsol, and corrected for its size", "program": "VASP 6.6.1, with our DFT code for the band gap and the permittivities, and pydefect 0.10.1 for the correction", "known_error": "This sort of defect wasn't checked systematically, but donors' levels deeper than 0.1 eV were 0.4 eV from measured ones on average, and anion vacancies' 0.2 eV."}, "notes": ["Charges from +2 to −2 were calculated, in a supercell of 48 atoms whose images lie 9.7 Å apart. There, at one mean-value k-point, away from Γ, VASP relaxed 13 defect structures with PBEsol, and then, with r²SCAN+rVV10, the best at each charge that the defect held. A relaxation stops, often at its first step in the second functional, once it is predicted to gain under 4 meV more in the first or 8 meV in the second, and that gain is counted. One that runs out of steps may have up to 50 meV left. The size correction (after Kumagai and Oba) uses a static permittivity of 5.7 to 13.7 by axis.", "An electron that might trap itself beside it wasn't sought. Only the nearest neighbours are listed, so longer bonds may be left out.", "The remaining notes are on the crystal's structure and ground state.", "The gap in r²SCAN+rVV10 is typically 20 to 30% too narrow, by our tests.", "With spin–orbit coupling a gap in r²SCAN+rVV10 is usually too narrow, so it needn't be nearer the real one than the gap without."], "caution": "The crystal's structure or ground state is in some doubt; see the notes after the results.", "structure": {"cell": {"a": 5.544, "b": 3.204, "c": 7.343, "beta": 120.31}, "sites": [["W", "1a", 0, 0, 0], ["W", "1b", 0.4943, 0.5, 0.9994], ["Se", "1a", 0.8442, 0, 0.2696], ["S", "1a", 0.5032, 0, 0.758], ["S", "1b", -0.0016, 0.5, 0.7539], ["S", "1b", 0.3274, 0.5, 0.2443]], "relaxed_in": "r²SCAN+rVV10", "starting_structure": "a calculated one from the Open Quantum Materials Database"}, "values": {"host_band_gap_eV": 1.56, "stable_charges": [0], "transition_levels": []}, "ground_state": {"method": "r²SCAN+rVV10", "program": "our DFT code", "energy_above_hull_meV_per_atom": 3, "magnetic_order": "none"}, "notes_on_the_results": {"notes": ["VASP then ran DD-RSH-CAM on one of the defect's structures and on the perfect cell, with the atoms held. Those are the states that were stable in r²SCAN or might become so, and the hybrid hasn't tested any other charge. The valence-band top is the perfect cell's highest level, moved by r²SCAN's step from its k-point to the true top, and the gap of 1.6 eV is DD-RSH-CAM's by our DFT code. These values leave out spin–orbit coupling, which narrows the ground state's gap by 0.13 eV. DD-RSH-CAM's share of exact exchange falls from 100% at short range to 9% at long range, which is the inverse of the crystal's electronic permittivity, and is half way between at 0.3 Å. Where a band edge is made of d levels whose shell isn't full, DD-RSH-CAM's gap can be far too wide: by 1 to 3 eV in the monoxides from MnO to NiO (Liu et al., 2020, J. Phys.: Condens. Matter 32, 015502). In our tests it is 0.7 eV too wide in TiO₂, whose shell is empty, and in LiCoO₂, whose cobalt has no moment, it is 6.5 eV where HSE06 gives 4.2.", "The defect is neutral at every Fermi level, with no level found in the gap. No positive state was found to be stable in the gap. No negative state was found to be stable in the gap.", "Counting from the valence-band top, the study from r²SCAN+rVV10's energies, in HSE06's gap of 1.5 eV, has no level in the gap.", "At a charge of 0, it has 3 W at 2.40 Å, where Se had 3 W at 2.53 Å.", "The remaining notes are on the crystal's structure and ground state.", "The crystal's relaxation moved far from the starting structure."]}, "run_times": {"this_property": ["Our DFT code, r²SCAN DFPT permittivity and Born charges with their ground state (6 atoms, 140 k-points, further k-points of its own for the field's response): 21 s on 16 vCPUs (AMD EPYC).", "Our DFT code, RPA@r²SCAN dielectric matrix at one q-point with its ground state (6 atoms, 9 k-points, 1,011 empty bands, 150 eV screening cutoff): 17 s on 16 vCPUs (AMD EPYC).", "Our DFT code, DD-RSH-CAM single point (6 atoms, 144 k-points): 47 s on 16 vCPUs (AMD EPYC).", "Our DFT code, DD-RSH-CAM's screened stand-in single point with band energies (6 atoms, 144 k-points, bands at 3 k-points): 74 s on 16 vCPUs (AMD EPYC).", "Our DFT code, r²SCAN single point, 2 runs (6 atoms): 7 s (72 k-points) and 13 s (320 k-points) on 4 vCPUs (AMD EPYC).", "Our DFT code, r²SCAN single point with band energies, 3 runs (6 atoms): from 6 s (180 k-points, bands at 4 k-points) to 18 s (72 k-points, bands at 165 k-points) on 4 vCPUs (AMD EPYC), summing to 33 s.", "Our DFT code, HSE06 single point with band energies (6 atoms, 144 k-points, bands at 3 k-points): 67 s on 16 vCPUs (AMD EPYC).", "Our DFT code, r²SCAN DFPT Γ-point phonons, permittivity and Born charges with their ground state (6 atoms, 140 k-points, further k-points of its own for the field's response): 30 s on 16 vCPUs (AMD EPYC).", "pydefect, finite-size charge corrections, 12 runs: 2 to 3 s each on 4 vCPUs (AMD EPYC), summing to 31 s.", "Its runs, timed or not, include those on the perfect crystal, and the semilocal search for the defect's structures."]}}